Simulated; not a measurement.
{"series": "Core levels of the products of the adsorption of the carboxylic acids, RCOOH, on α-cristobalite SiO₂(101) with 2.4 OSiMe₃ and 2.4 OH per nm²", "what_changes": "the group R", "about": "These values are gathered from the members' own records, and the series may have further members that aren't given here. A pair of members is compared in the methods that have both. The methods disagree on it if two put it in opposite orders, each by more than any stated margin, and it's otherwise too close to tell if one is within that margin. Signs are counted likewise. A percentage is null where the mean size is within the margin. Agreement between methods doesn't show that they're right.", "quantities": [{"quantity": "O 1s binding energy from the clean face's vacuum level, in eV", "methods_and_checks": ["Plane-wave PAW DFT in VASP 6.6.1, as the difference of total energies with and without a core hole, corrected on a surface for the hole's periodic images. Each functional takes the same structure, which r²SCAN+rVV10 in our DFT code relaxed, mostly from a learned potential's proposal. Each element's binding energies are tied to one measured line, so the functionals' agreement on their size shows little, and it's their changes between members that test them. The runs have a frozen core, and on our test molecules r²SCAN's 2p shifts of Al, Si, P and S were on average 6 to 7% larger than all-electron PySCF's, by up to 0.6 eV, and some metals' were off by as large a share or more. A small shift whose initial- and final-state parts nearly cancel can be off by a larger one. A member with unlike atoms of an element gives the sort that its note names. Unless the quantity names an element, that atom can be of another element from one member to the next, as the one that binds comes first. Outside metals each face has its own zero, its vacuum level, so a change of binding energy between faces includes that of their potentials, and spectra wouldn't show it as it stands. Members can differ in their site and coverage, and their own records have the known errors."], "members": [{"member": "HCOOH", "note": "1s of O in CH2O2, bonded to C, and to Si of the surface; its sort is unchecked against measurements", "r²SCAN": 537.01, "HSE06": 536.98, "PBEsol": 537.06}, {"member": "AcOH", "note": "1s of O in C2H4O2, bonded to C, and to Si of the surface; its sort is unchecked against measurements", "r²SCAN": 536.88, "HSE06": 536.85, "PBEsol": 536.94}, {"member": "EtCOOH", "note": "1s of O in C3H6O2, bonded to C, and to Si of the surface; its sort is unchecked against measurements", "r²SCAN": 536.37, "HSE06": 536.34, "PBEsol": 536.42}, {"member": "tBuCOOH", "note": "1s of O in C5H10O2, bonded to C, and to Si of the surface; its sort is unchecked against measurements", "r²SCAN": 536.98, "HSE06": 536.95, "PBEsol": 537.04}, {"member": "CF3COOH", "note": "1s of O in C2HF3O2, bonded to C, and to Si of the surface; its sort is unchecked against measurements", "r²SCAN": 537.13, "HSE06": 537.11, "PBEsol": 537.13}], "agreement": {"margin": 0.1, "all methods": {"on_each_member's_sign": {"agree": 5, "disagree": 0}, "on_each_pair's_order": {"agree": 6, "disagree": 0, "too_close_to_tell": 4}}, "HSE06 against r²SCAN": {"on_each_member's_sign": {"agree": 5, "disagree": 0}, "on_each_pair's_order": {"agree": 8, "disagree": 0, "too_close_to_tell": 2}, "mean_difference": -0.028, "mean_absolute_difference_as_percent_of_the_mean_size": 0.0, "mean_absolute_difference_in_changes_between_members_as_percent_of_their_mean_size": 1.2}, "PBEsol against r²SCAN": {"on_each_member's_sign": {"agree": 5, "disagree": 0}, "on_each_pair's_order": {"agree": 6, "disagree": 0, "too_close_to_tell": 4}, "mean_difference": 0.044, "mean_absolute_difference_as_percent_of_the_mean_size": 0.0, "mean_absolute_difference_in_changes_between_members_as_percent_of_their_mean_size": 7.9}}}, {"quantity": "shift of the named atom's line from the free molecule's, in eV", "methods_and_checks": ["Plane-wave PAW DFT in VASP 6.6.1, as the difference of total energies with and without a core hole, corrected on a surface for the hole's periodic images. Each functional takes the same structure, which r²SCAN+rVV10 in our DFT code relaxed, mostly from a learned potential's proposal. Each element's binding energies are tied to one measured line, so the functionals' agreement on their size shows little, and it's their changes between members that test them. The runs have a frozen core, and on our test molecules r²SCAN's 2p shifts of Al, Si, P and S were on average 6 to 7% larger than all-electron PySCF's, by up to 0.6 eV, and some metals' were off by as large a share or more. A small shift whose initial- and final-state parts nearly cancel can be off by a larger one. A member with unlike atoms of an element gives the sort that its note names. Unless the quantity names an element, that atom can be of another element from one member to the next, as the one that binds comes first. Outside metals each face has its own zero, its vacuum level, so a change of binding energy between faces includes that of their potentials, and spectra wouldn't show it as it stands. Members can differ in their site and coverage, and their own records have the known errors."], "members": [{"member": "HCOOH", "note": "1s of O in CH2O2, bonded to C, and to Si of the surface; counted from free HCOOH's O bonded to C; its sort is unchecked against measurements", "HSE06": -1.89, "PBEsol": -1.9}, {"member": "AcOH", "note": "1s of O in C2H4O2, bonded to C, and to Si of the surface; counted from free AcOH's O bonded to C; its sort is unchecked against measurements", "HSE06": -1.35, "PBEsol": -1.32}, {"member": "EtCOOH", "note": "1s of O in C3H6O2, bonded to C, and to Si of the surface; counted from free EtCOOH's O bonded to C; its sort is unchecked against measurements", "HSE06": -1.72, "PBEsol": -1.71}, {"member": "tBuCOOH", "note": "1s of O in C5H10O2, bonded to C, and to Si of the surface; counted from free tBuCOOH's O bonded to C; its sort is unchecked against measurements", "HSE06": -0.9, "PBEsol": -0.87}, {"member": "CF3COOH", "note": "1s of O in C2HF3O2, bonded to C, and to Si of the surface; counted from free CF3COOH's O bonded to C; its sort is unchecked against measurements", "HSE06": -2.39, "PBEsol": -2.35}]}, {"quantity": "C 1s binding energy from the clean face's vacuum level, in eV", "methods_and_checks": ["Plane-wave PAW DFT in VASP 6.6.1, as the difference of total energies with and without a core hole, corrected on a surface for the hole's periodic images. Each functional takes the same structure, which r²SCAN+rVV10 in our DFT code relaxed, mostly from a learned potential's proposal. Each element's binding energies are tied to one measured line, so the functionals' agreement on their size shows little, and it's their changes between members that test them. The runs have a frozen core, and on our test molecules r²SCAN's 2p shifts of Al, Si, P and S were on average 6 to 7% larger than all-electron PySCF's, by up to 0.6 eV, and some metals' were off by as large a share or more. A small shift whose initial- and final-state parts nearly cancel can be off by a larger one. A member with unlike atoms of an element gives the sort that its note names. Unless the quantity names an element, that atom can be of another element from one member to the next, as the one that binds comes first. Outside metals each face has its own zero, its vacuum level, so a change of binding energy between faces includes that of their potentials, and spectra wouldn't show it as it stands. Members can differ in their site and coverage, and their own records have the known errors."], "members": [{"member": "HCOOH", "note": "1s of C in CH2O2, bonded to H and 2 O, and to C of the surface; its sort is unchecked against measurements", "r²SCAN": 292.91, "HSE06": 292.99, "PBEsol": 292.83}, {"member": "AcOH", "note": "1s of C in C2H4O2, bonded to 2 O and C, and to C of the surface; its sort is unchecked against measurements", "r²SCAN": 293.07, "HSE06": 293.17, "PBEsol": 293.04}, {"member": "EtCOOH", "note": "1s of C in C3H6O2, bonded to 2 O and C, and to C of the surface; its sort is unchecked against measurements", "r²SCAN": 292.6, "HSE06": 292.7, "PBEsol": 292.58}, {"member": "tBuCOOH", "note": "1s of C in C5H10O2, bonded to 2 O and C, and to C of the surface; its sort is unchecked against measurements", "r²SCAN": 292.99, "HSE06": 293.11, "PBEsol": 292.97}, {"member": "CF3COOH", "note": "1s of C in C2HF3O2, bonded to 2 O and C, and to C of the surface; its sort is unchecked against measurements", "r²SCAN": 293.62, "HSE06": 293.76, "PBEsol": 293.53}], "agreement": {"margin": 0.1, "all methods": {"on_each_member's_sign": {"agree": 5, "disagree": 0}, "on_each_pair's_order": {"agree": 8, "disagree": 0, "too_close_to_tell": 2}}, "HSE06 against r²SCAN": {"on_each_member's_sign": {"agree": 5, "disagree": 0}, "on_each_pair's_order": {"agree": 8, "disagree": 0, "too_close_to_tell": 2}, "mean_difference": 0.108, "mean_absolute_difference_as_percent_of_the_mean_size": 0.0, "mean_absolute_difference_in_changes_between_members_as_percent_of_their_mean_size": 6.4}, "PBEsol against r²SCAN": {"on_each_member's_sign": {"agree": 5, "disagree": 0}, "on_each_pair's_order": {"agree": 8, "disagree": 0, "too_close_to_tell": 2}, "mean_difference": -0.048, "mean_absolute_difference_as_percent_of_the_mean_size": 0.0, "mean_absolute_difference_in_changes_between_members_as_percent_of_their_mean_size": 9.1}}}, {"quantity": "shift from the substrate's own line, of a surface atom that the species has changed, in eV", "methods_and_checks": ["Plane-wave PAW DFT in VASP 6.6.1, as the difference of total energies with and without a core hole, corrected on a surface for the hole's periodic images. Each functional takes the same structure, which r²SCAN+rVV10 in our DFT code relaxed, mostly from a learned potential's proposal. Each element's binding energies are tied to one measured line, so the functionals' agreement on their size shows little, and it's their changes between members that test them. The runs have a frozen core, and on our test molecules r²SCAN's 2p shifts of Al, Si, P and S were on average 6 to 7% larger than all-electron PySCF's, by up to 0.6 eV, and some metals' were off by as large a share or more. A small shift whose initial- and final-state parts nearly cancel can be off by a larger one. A member with unlike atoms of an element gives the sort that its note names. Unless the quantity names an element, that atom can be of another element from one member to the next, as the one that binds comes first. Outside metals each face has its own zero, its vacuum level, so a change of binding energy between faces includes that of their potentials, and spectra wouldn't show it as it stands. Members can differ in their site and coverage, and their own records have the known errors."], "members": [{"member": "HCOOH", "note": "2p3/2 of surface Si bonded to O and 2 C, and to O of the species; its sort is unchecked against measurements", "r²SCAN": -1.29, "HSE06": -1.29, "PBEsol": -1.15}, {"member": "AcOH", "note": "2p3/2 of surface Si bonded to O and 2 C, and to O of the species; its sort is unchecked against measurements", "r²SCAN": -1.32, "HSE06": -1.32, "PBEsol": -1.18}, {"member": "EtCOOH", "note": "2p3/2 of surface Si bonded to O and 2 C, and to O of the species; its sort is unchecked against measurements", "r²SCAN": -1.69, "HSE06": -1.69, "PBEsol": -1.54}, {"member": "tBuCOOH", "note": "2p3/2 of surface Si bonded to O and 2 C, and to O of the species; its sort is unchecked against measurements", "r²SCAN": -1.32, "HSE06": -1.32, "PBEsol": -1.18}, {"member": "CF3COOH", "note": "2p3/2 of surface Si bonded to O and 2 C, and to O of the species; its sort is unchecked against measurements", "r²SCAN": -1.37, "HSE06": -1.37, "PBEsol": -1.24}], "agreement": {"margin": 0.1, "all methods": {"on_each_member's_sign": {"agree": 5, "disagree": 0}, "on_each_pair's_order": {"agree": 4, "disagree": 0, "too_close_to_tell": 6}}, "HSE06 against r²SCAN": {"on_each_member's_sign": {"agree": 5, "disagree": 0}, "on_each_pair's_order": {"agree": 4, "disagree": 0, "too_close_to_tell": 6}, "mean_difference": 0.0, "mean_absolute_difference_as_percent_of_the_mean_size": 0.0, "mean_absolute_difference_in_changes_between_members_as_percent_of_their_mean_size": 0.0}, "PBEsol against r²SCAN": {"on_each_member's_sign": {"agree": 5, "disagree": 0}, "on_each_pair's_order": {"agree": 4, "disagree": 0, "too_close_to_tell": 6}, "mean_difference": 0.14, "mean_absolute_difference_as_percent_of_the_mean_size": 10.0, "mean_absolute_difference_in_changes_between_members_as_percent_of_their_mean_size": 4.7}}}]}